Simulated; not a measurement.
{"formula": "ZrNbO4", "space_group": "Cmmm", "property": "a calculation that gave no result", "of": {"calculation": "magnetocrystalline anisotropy", "settings": {"functional": "r2SCAN", "self-consistent": false}}, "method": {"name": "magnetocrystalline anisotropy, for the crystal as relaxed in r²SCAN", "program": "dft"}, "notes": ["The remaining notes are on the crystal's structure and ground state.", "r²SCAN can choose the wrong magnetic order, or give one to a crystal that really has none."], "caution": "The crystal's structure or ground state is in some doubt; see the notes after the results.", "structure": {"cell": {"a": 6.793, "b": 6.861, "c": 3.2}, "sites": [["Zr", "2a", 0, 0, 0], ["Nb", "2c", 0.5, 0, 0.5], ["O", "4h", 0.1993, 0, 0.5], ["O", "4i", 0, 0.3077, 0]], "relaxed_in": "r²SCAN", "starting_structure": "a calculated one from the Alexandria database"}, "ground_state": {"method": "r²SCAN", "program": "dft", "energy_above_hull_meV_per_atom": 105, "magnetic_order": "antiferromagnetic"}, "notes_on_the_results": {"notes": ["The anisotropy is not settled, since second variation couldn't be solved, and self-consistent runs alone aren't made for an order of so low a symmetry. The finest k-mesh has 120 points, with a smearing of 0.05 eV.", "The remaining notes are on the crystal's structure and ground state.", "Another structure of this formula, one from the Materials Project in space group C2/c, lies 26 meV per atom below the crystal.", "In its magnetic order, a distortion strains the crystal by up to 0.8% and shifts atoms by up to 0.05 Å, which is averaged out in the structure that is given.", "Without a U, the gap in r²SCAN of a compound with moments on an open d shell can be several times too narrow."]}, "run_times": {"this_calculation": ["r²SCAN single point with force-theorem magnetic anisotropy, stopped by an error (12 atoms, 120 k-points, spin-polarised): 16 s on 16 vCPUs (Intel Xeon).", "r²SCAN single point (12 atoms, 120 k-points, spin-polarised): 36 s on 4 vCPUs (Intel Xeon).", "pymatgen, Ewald sums of magnetic dipoles: 2 s on 4 vCPUs (Intel Xeon).", "Together these used 6.8 vCPU-minutes."]}}